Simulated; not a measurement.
{"formula": "NbIr", "space_group": "Pmma", "property": "Bader charges", "method": {"name": "r²SCAN, with Bader's analysis of the density", "program": "our DFT code", "known_error": "In our tests on over 100 crystals, our DFT code's and VASP's mean charges of an element differed by 0.01 e in the median, and by about 0.3 e at most, in perchlorates, where our DFT code's match a calculation with all the electrons."}, "notes": ["Sites are numbered by element in the order of the structure's list, and are given only where an element's atoms differ by 0.05 e or more.", "A Bader charge is not an oxidation state: in a salt it's usually smaller, and in an alloy it also counts how the atoms share the space.", "Our own script averages the atoms' charges, and gives any maximum of the density on a bond between two like atoms of a non-metal or metalloid to those atoms.", "Electrons between the atoms, as in an electride, count as an atom's unless the density has a maximum there.", "The values leave out spin–orbit coupling.", "The remaining notes are on the crystal's structure and ground state.", "A real form can lie above another if it is made at high pressure or temperature. DFT can also misrank two forms, as r²SCAN puts rutile above anatase, and hcp Co above bcc."], "structure": {"cell": {"a": 13.749, "b": 2.856, "c": 4.846}, "sites": [["Nb", "2e", 0.25, 0, 0.0448], ["Nb", "4i", 0.0852, 0, 0.6701], ["Ir", "2f", 0.25, 0.5, 0.5354], ["Ir", "4j", 0.0824, 0.5, 0.1734]], "relaxed_in": "r²SCAN", "starting_structure": "a calculated one from the Materials Project"}, "values": {"mean_charges_e": {"Nb": 1.24, "Ir": -1.24}, "charges_of_unlike_sites_e": {"Nb1": 1.27, "Nb2": 1.22, "Ir1": -1.28, "Ir2": -1.22}, "mean_basin_volumes_Å3": {"Nb": 12.7, "Ir": 19.0}}, "ground_state": {"method": "r²SCAN", "program": "our DFT code", "energy_above_hull_meV_per_atom": 8, "magnetic_order": "none"}, "notes_on_the_results": {"notes": ["The remaining notes are on the crystal's structure and ground state.", "The crystal lies 8 meV per atom above another structure of this formula, in space group Cmcm."]}, "run_times": {"this_property": ["Our DFT code, r²SCAN single point with Bader charges (12 atoms, 480 k-points): 10 s on 16 vCPUs (AMD EPYC)."]}}